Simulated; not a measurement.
{"formula": "Y2RuCu", "space_group": "Fm-3m", "property": "relaxed structure and formation energy", "method": {"name": "r²SCAN", "program": "dft", "known_error": "On alloys and other crystals with few anions or none in our tests, it missed measured formation enthalpies by 0.05 eV per atom and volumes by 1.5% on average. Its competing phases and elements may have used any of our builds. Put on one zero, their energies agreed within 0.13 meV per atom in nine of ten, but about one magnetic run in fifty ended in another state."}, "notes": ["A learned potential took the relaxation's first steps, and DFT finished it. No distortion of lower symmetry was looked for, except any that an order of spins or orbitals brings, so the crystal may be unstable against one.", "The hull is built from a list of measured and predicted phases of these elements, in the same method. Most of those were relaxed by a learned potential and then loosely by DFT, which in a few left the potential's cell as it was.", "In our tests the cohesive energies of 22 transition metals missed by 0.4 eV per atom on average, and a compound carries its elements' errors in proportion.", "The states at the Fermi level are averaged over about 0.1 eV.", "The formation energy is relative to hcp Y (ferromagnetic in r²SCAN, unlike the real metal; the moments lower that metal by about 40 meV per Y atom), hcp Ru and fcc Cu.", "The relaxed crystal is itself among the listed phases, one from the Materials Project."], "caution": "Some of these results are doubtful; see the notes after them.", "values": {"formation_energy_eV_per_atom": -0.306, "energy_above_hull_meV_per_atom": 10, "cohesive_energy_eV_per_atom": 4.91, "band_gap_eV": 0.0, "states_at_fermi_level_per_eV_per_atom": 0.54, "unenhanced_sommerfeld_coefficient_mJ_per_K2_per_mol_of_atoms": 1.26, "density_g_per_cm3": 7.09, "volume_Å3_per_atom": 20.05, "magnetic_order": "none", "dimensions_of_bonding": 3, "is_polar": false, "nearest_neighbours_Å": {"Y–Cu": 2.96, "Y–Ru": 2.96}, "neighbours": {"Y": "4 Ru at 2.96 Å, 4 Cu at 2.96 Å and 6 Y at 3.42 Å", "Ru": "8 Y at 2.96 Å and 6 Cu at 3.42 Å", "Cu": "8 Y at 2.96 Å and 6 Ru at 3.42 Å"}, "lowest_mixture_of_other_formulas": [{"formula": "Y4Ru3Cu", "space_group": "P4/mmm", "share_of_atoms": 0.476, "formation_energy_eV_per_atom": -0.329, "structure_is_from": "Alexandria"}, {"formula": "YCu2", "space_group": "Imma", "share_of_atoms": 0.286, "formation_energy_eV_per_atom": -0.244, "structure_is_from": "the Materials Project"}, {"formula": "Y7Ru3", "space_group": "Pnma", "share_of_atoms": 0.238, "formation_energy_eV_per_atom": -0.326, "structure_is_by_analogy": true}], "energy_above_that_mixture_meV_per_atom": -2}, "structure": {"cell": {"a": 6.846}, "sites": [["Y", "8c", 0.25, 0.25, 0.25], ["Ru", "4a", 0, 0, 0], ["Cu", "4b", 0.5, 0.5, 0.5]], "relaxed_in": "r²SCAN", "before_relaxation": {"source": "a calculated one from the Open Quantum Materials Database", "space_group": "Fm-3m", "cell": {"a": 6.872}, "sites": [["Y", "8c", 0.25, 0.25, 0.25], ["Ru", "4a", 0, 0, 0], ["Cu", "4b", 0.5, 0.5, 0.5]]}}, "notes_on_the_results": {"notes": ["The crystal lies 10 meV per atom above another structure of this formula, one from OQMD in space group P4/mmm. That structure has a formation energy of −0.316 eV per atom and 20.2 Å³ per atom, and is listed with 4 atoms in its primitive cell. On its own mesh of k-points, that structure's gap is zero in r²SCAN.", "No lower state came from starting with parallel or opposed spins."]}, "run_times": {"relaxation_and_ground_state": ["The learned potential PET-MAD, first guess at the structure, which DFT may not use (4 atoms): 10 s on 4 vCPUs (AMD EPYC).", "r²SCAN single point, 8 runs: from 4 s (4 atoms, 432 k-points, spin-polarised, light settings) to 12 s (8 atoms, 256 k-points, spin-polarised, light settings) on 4 vCPUs (AMD EPYC), summing to 55 s.", "r²SCAN relaxation, 2 runs (4 atoms, 4 steps): 8 s (8×8×8 k-mesh) and 14 s (14×14×14 k-mesh) on 4 vCPUs (AMD EPYC).", "r²SCAN single point with band energies (4 atoms, 8×8×8 k-mesh, bands at 108 k-points): 11 s on 4 vCPUs (AMD EPYC).", "Together these used 6.5 vCPU-minutes."]}}